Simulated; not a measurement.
{"formula": "PdAu2Sn4", "space_group": "R-3m", "property": "relaxed structure and formation energy", "method": {"name": "r²SCAN", "program": "dft", "known_error": "On alloys and other crystals with few anions or none in our tests, it missed measured formation enthalpies by 0.05 eV per atom and volumes by 1.5% on average. Its competing phases and elements may have used any of our builds. Put on one zero, their energies agreed within 0.13 meV per atom in nine of ten, but about one magnetic run in fifty ended in another state."}, "notes": ["A learned potential took the relaxation's first steps, and DFT finished it. No distortion of lower symmetry was looked for, except any that an order of spins or orbitals brings, so the crystal may be unstable against one.", "The values with spin–orbit coupling rest on a further run, with no atom moved. All the others leave it out.", "The hull is built from a list of measured and predicted phases of these elements, in the same method. Most of those were relaxed by a learned potential and then loosely by DFT, which in a few left the potential's cell as it was.", "In our tests the cohesive energies of 22 transition metals missed by 0.4 eV per atom on average, and a compound carries its elements' errors in proportion.", "The states at the Fermi level are averaged over about 0.1 eV.", "A label such as Sn1 counts that element's sites, in the structure's order.", "The formation energy is relative to fcc Pd (ferromagnetic in r²SCAN, unlike the real metal; the moments lower that metal by about 10 meV per Pd atom), fcc Au and grey Sn.", "r²SCAN puts grey tin, the reference for Sn, about 0.1 eV per atom too far below white tin, the metal (against the real difference in Mehl et al., arXiv:2010.07168). So a metal's formation energy can be about 0.1 eV too high for each Sn atom, as our fit to measured intermetallics also finds, with a wide scatter. That changes its energy above the hull only where elemental Sn is a competing phase."], "values": {"formation_energy_eV_per_atom": -0.186, "energy_above_hull_meV_per_atom": 45, "cohesive_energy_eV_per_atom": 3.61, "band_gap_eV": 0.0, "states_at_fermi_level_per_eV_per_atom": 0.43, "unenhanced_sommerfeld_coefficient_mJ_per_K2_per_mol_of_atoms": 1.02, "density_g_per_cm3": 10.06, "volume_Å3_per_atom": 22.99, "magnetic_order": "none", "formation_energy_with_spin_orbit_eV_per_atom": -0.191, "band_gap_with_spin_orbit_eV": 0.0, "states_at_fermi_level_with_spin_orbit_per_eV_per_atom": 0.43, "dimensions_of_bonding": 3, "is_polar": false, "nearest_neighbours_Å": {"Au–Sn": 2.75, "Pd–Au": 2.76, "Pd–Sn": 2.81}, "neighbours": {"Pd": "2 Au at 2.76 Å and 6 Sn at 2.81 Å", "Au": "7 Sn (3 at 2.75, 1 at 2.93 and 3 at 3.02 Å) and 1 Pd at 2.76 Å", "Sn1": "4 Au (3 at 2.75 and 1 at 2.93 Å) and 6 Sn (3 at 3.21 and 3 at 3.65 Å)", "Sn2": "3 Pd at 2.81 Å, 3 Au at 3.02 Å and 6 Sn (3 at 3.45 and 3 at 3.65 Å)"}, "lowest_mixture_of_other_formulas": [{"formula": "Au2Sn3", "space_group": "Pnma", "share_of_atoms": 0.476, "formation_energy_eV_per_atom": -0.115, "structure_is_from": "our own calculations"}, {"formula": "Pd2AuSn4", "space_group": "R-3m", "share_of_atoms": 0.333, "formation_energy_eV_per_atom": -0.334, "structure_is_by_analogy": true}, {"formula": "PdAuSn2", "space_group": "P-3m1", "share_of_atoms": 0.191, "formation_energy_eV_per_atom": -0.327, "structure_is_from": "the Materials Project"}], "energy_above_that_mixture_meV_per_atom": 43}, "structure": {"cell": {"a": 4.436, "c": 28.334}, "sites": [["Pd", "3a", 0, 0, 0], ["Au", "6c", 0, 0, 0.0974], ["Sn", "6c", 0, 0, 0.2008], ["Sn", "6c", 0, 0, 0.3743]], "relaxed_in": "r²SCAN", "before_relaxation": {"source": "a calculated one from the Alexandria database", "space_group": "C2/m", "cell": {"a": 7.81, "b": 4.48, "c": 9.816, "beta": 104.42}, "sites": [["Pd", "2a", 0, 0, 0], ["Au", "4i", 0.1034, 0, 0.2916], ["Sn", "4i", 0.1962, 0, 0.6025], ["Sn", "4i", 0.373, 0, 0.1218]]}}, "notes_on_the_results": {"notes": ["The crystal's relaxation began in space group C2/m with 7 atoms in the primitive cell, and ended within 0.03 Å of the higher symmetry of space group R-3m.", "The crystal lies 45 meV per atom above another structure of this formula, one from Alexandria in space group C2/m. That structure has a formation energy of −0.231 eV per atom and 23.1 Å³ per atom, and is listed with 7 atoms in its primitive cell. On its own mesh of k-points, that structure's gap is zero in r²SCAN.", "No lower state came from starting with parallel spins."]}, "run_times": {"relaxation_and_ground_state": ["The learned potential PET-MAD, first guess at the structure, which DFT may not use (7 atoms): 14 s on 4 vCPUs (AMD EPYC).", "r²SCAN single point, 4 runs (7 atoms): from 13 s (192 k-points, light settings) to 26 s (192 k-points, spin-polarised, light settings) on 4 vCPUs (Intel Xeon), summing to 79 s.", "r²SCAN relaxation, 2 runs (7 atoms): 19 s (240 k-points, 8 steps) and 23 s (605 k-points, 7 steps) on 16 vCPUs (Intel Xeon).", "r²SCAN single point with band energies (7 atoms, 300 k-points, bands at 396 k-points): 12 s on 16 vCPUs (Intel Xeon).", "r²SCAN single point with density of states (7 atoms, 144 k-points, 1,152-point k-mesh for the density of states): 11 s on 16 vCPUs (Intel Xeon).", "r²SCAN+SOC single point with density of states (7 atoms, 144 k-points, 1,152-point k-mesh for the density of states): 63 s on 16 vCPUs (Intel Xeon).", "Together these used 40 vCPU-minutes."]}}